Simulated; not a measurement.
{"formula": "CrRu2Ir", "space_group": "Pnma", "property": "altermagnetism and spin splitting", "method": {"name": "r²SCAN", "program": "The DFT code and BoltzTraP2 26.3.1", "known_error": "Its classing of a given order agreed with a second analysis for all 137 antiferromagnets in our tests, and r²SCAN overstated the largest splitting by 40% in the one metal that we set against photoemission (Yang et al., arXiv:2405.12575)."}, "notes": ["The remaining notes are on the crystal's structure and ground state.", "r²SCAN puts the magnetic metals Cr, Fe and Co too low in energy beside many of their compounds, so one that has been made can seem unstable, most of all where that element is among its competing phases.", "r²SCAN can give a metal moments that are too large, or that the real one lacks, and can choose the wrong order."], "values": {"is_altermagnet": true, "largest_spin_moment_within_a_sphere_μB": 2.12, "wave_type": "d", "mean_splitting_in_the_top_1_eV_of_filled_states_eV": 0.028, "mean_splitting_in_the_bottom_1_eV_of_empty_states_eV": 0.026, "largest_splitting_in_those_filled_states_eV": 0.184, "largest_spin_polarisation_of_a_current_percent": null, "is_clearly_below_other_sorts_of_order": null, "best_other_order_less_best_altermagnet_meV_per_magnetic_atom": 15}, "structure": {"cell": {"a": 4.674, "b": 4.275, "c": 10.778}, "sites": [["Cr", "4c", 0.0823, 0.25, 0.1872], ["Ru", "4c", 0.0849, 0.25, 0.9364], ["Ru", "4c", 0.0822, 0.25, 0.688], ["Ir", "4c", 0.0834, 0.25, 0.4354]], "relaxed_in": "r²SCAN", "starting_structure": "a calculated one from the Alexandria database"}, "ground_state": {"method": "r²SCAN", "program": "dft", "energy_above_hull_meV_per_atom": 99, "magnetic_order": "antiferromagnetic"}, "notes_on_the_results": {"notes": ["In the calculated order, spins are opposed in all of the Cr–Cr pairs at 2.70 Å. The real crystal's pattern can be another.", "It is an altermagnet, of d-wave type. No translation or inversion takes one spin's atoms to the other's, but a twofold screw rotation does. So the two spins' bands are split, with a sign that changes across two surfaces through Γ. Of the orders that were searched, the best that isn't an altermagnet lies 15 meV per Cr higher. An order that alternates from cell to cell is no altermagnet. For each of the 7 distinct ways to double the cell, the one that is most like this order was also run, with no atom moved from this order's own relaxed structure. The lowest of those, which alternates across the (010) planes, lies 20 meV per Cr higher. The energy that is given for the best other order counts the lowest of the doubled cells too.", "The splittings leave out spin–orbit coupling, and are between each band and the same band of the other spin at its k-point. A mean splitting is over a mesh of 1,009 k-points that is skewed to keep off the planes where symmetry allows no splitting. The largest splitting found in the top 1 eV of the filled states is 0.18 eV, between −1.00 and −0.82 eV from the Fermi level, at a point near k = (0.09, 0.25, 0.2). Bands are paired in order of energy, which understates a splitting where they cross. By BoltzTraP2, at 300 K and with one relaxation time for both spins, a current is polarised by 2% at most, which is less than the k-mesh resolves. Here k is in the reciprocal axes of the conventional cell."]}, "run_times": {"this_property": ["r²SCAN single point with band energies, 2 runs (16 atoms, 432 k-points, bands at 252 k-points, spin-polarised): 1.7 to 2.3 min each on 16 vCPUs (Intel Xeon).", "BoltzTraP2, band interpolation and Boltzmann transport for one spin (16 atoms, 13 bands, 261 irreducible k-points): 2 s on 16 vCPUs (AMD EPYC).", "r²SCAN single point, 8 runs (spin-polarised): from 43 s to 2.5 min (both of those: 32 atoms, 96 k-points) on 16 vCPUs (Intel Xeon), summing to 9.9 min.", "Together these used 3.7 vCPU-hours."]}}